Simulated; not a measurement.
{"step": "NH2NH* → NHNH* + H*", "face": "Ru(10-11)", "about": "Part of a network of reactions for the thermal atomic layer deposition of Ru on itself. The slab was cut from the crystal at rev-vdW-DF2's lattice (a = 2.711, c = 4.276 Å), and is 6.5 Å thick, with its lowest 50% of atoms held. In rev-vdW-DF2 its surface energy is 10% above that of the lowest face that was tried, (0001). In rev-vdW-DF2's tests of this slab with Cl, CO and an adatom, a finer k-mesh than the energies' moved an energy of adsorption by up to 0.02 eV (1.0%), a wider cell (where the site was the same) by 0.008 eV (0.4%), and more held layers by 0.09 eV (4.8%), where the percentages are of those energies' mean size.", "method": "Plane-wave PAW DFT in our DFT code. rev-vdW-DF2 made the structures and vibrations, from starts that learned potentials proposed, and r²SCAN+rVV10, optB88-vdW and RPBE are single points on those structures. optB88-vdW is close kin to rev-vdW-DF2, so their agreement shows little, and RPBE has no dispersion, so it binds large fragments too weakly. A star marks what is adsorbed. Each fragment is alone in its cell on a clean face, where a film that grows is crowded and rough. Energies are electronic, with no zero-point energy unless they say so. The slab is Ru56, with its lowest 28 atoms held, in a cell of 0.93 nm² by 22.5 Å, with a dipole correction. Its k-mesh is 2×2 shifted for structures and 3×3 for energies, which are extrapolated from a Gaussian smearing of 0.2 eV. Each energy had a search for lower electronic states. rev-vdW-DF2's also tested for a magnet, and the other methods have spin only where it found one. Wavenumbers are with the slab held still, so by the reduced mass the stretch of a bond to one of its atoms is too low, by up to about half where that atom is much the lighter. Reactants and products are each at their lowest found, and apart, from runs that aren't among those timed here. Atoms count as bonded within 1.22 times the sum of their covalent radii plus 0.1 Å, and hollows of different stacking aren't told apart.", "search": "The learned potential PET-MAD began 18 scans and 40 guesses with the bonds half made, and refined the lowest, which it also tried at 24 other places. Another learned potential climbed from 32 copies of the lowest tops. DFT tried 3 of the lowest paths, and a lower one may exist. Moves between sites and conformers are taken to be faster than the step. One calculator jumped between all these structures, which is the likely cause of any warning on its trajectory's energy.", "known_errors": ["Against 15 barriers of small molecules on Ru, Rh, Ir and NiAl, derived from measurements (three are those of functionals that match molecular beams, one of them RPBE), the mean absolute error was 0.41 eV (46% of the mean size) in rev-vdW-DF2, 0.50 (55%) in r²SCAN+rVV10, 0.35 (39%) in optB88-vdW and 0.16 (18%) in RPBE. On average rev-vdW-DF2 put the 7 from the gas 0.56 eV (77%) too low, the 5 splittings on the surface 0.29 eV (31%) too low and the 3 recombinations 0.28 eV (22%) too high. In rev-vdW-DF2, 29 differences between them of over 0.2 eV (0.87 on average) were 58% off, and 86% had the right sign. So rev-vdW-DF2 missed our pass mark (0.2 eV and 25%, with differences under 50% off and 85% right in sign). RPBE met it. Trends between faces are barely tested. No measured case had a halogen, a precursor or a large ligand, or was on Mo or a silicide.", "A random 162 steps were searched again on PET-MAD alone, about three times as hard and from another seed. In rev-vdW-DF2 its top was over 0.1 eV lower (about 14% of a typical barrier) in 24, and that much higher in 11. Only 10 of the lower ones were converged saddles that lead to the products, and those were at most 0.5 eV lower.", "As a test of the program alone, VASP made r²SCAN+rVV10 single points on the same structures for 1099 steps of smaller fragments without spin. Its barriers differed from our DFT code's by a mean 0.004 eV (0.6% of their mean size), and by at most 0.03."], "outcome": "The top is a saddle that was converged on DFT's forces, with a negative curvature along its mode. DFT relaxations from its two sides gave the structures before and after it. Those could stop at 0.05 eV/Å, so either may be a shelf and no true minimum.", "top_above_the_reactants_eV": {"rev-vdW-DF2": 0.77, "r²SCAN+rVV10": 0.8, "optB88-vdW": 0.82, "RPBE": 0.91, "range": "0.14 eV, 17% of their mean size (0.05 eV without RPBE)"}, "reaction_energy_eV": {"rev-vdW-DF2": -0.69, "r²SCAN+rVV10": -0.74, "optB88-vdW": -0.64, "RPBE": -0.54, "range": "0.20 eV, 31% of their mean size (0.10 eV without RPBE)", "signs": "agree"}, "rates": {"about": "By transition-state theory, at kT/h over the highest in free energy of the top and the two sides, with no tunnelling, diffusion or count of equivalent paths. Where two fragments meet, a constant is per site, and is to be multiplied by both coverages. The adsorbate's atoms vibrate harmonically on a rigid slab, with imaginary modes and those under 50 cm⁻¹ raised to that, which understates the entropy of what is loosely bound.", "°C": [200, 300, 400], "forward": {"rev-vdW-DF2_zero_point_change_to_the_top_eV": -0.19, "rev-vdW-DF2_prefactor_over_the_top_at_300_°C_per_s": "6.4e+12", "log10_rate_constant_per_s": {"rev-vdW-DF2": [6.6, 7.7, 8.5], "r²SCAN+rVV10": [6.3, 7.5, 8.3], "optB88-vdW": [6.1, 7.3, 8.2], "RPBE": [5.1, 6.5, 7.5], "range": [1.5, 1.2, 1.0], "range_without_RPBE": [0.5, 0.4, 0.3]}}, "backward": {"rev-vdW-DF2_zero_point_change_to_the_top_eV": -0.02, "rev-vdW-DF2_prefactor_over_the_top_at_300_°C_per_s": "1.2e+13", "log10_rate_constant_per_s": {"rev-vdW-DF2": [-2.3, 0.4, 2.3], "r²SCAN+rVV10": [-3.2, -0.3, 1.7], "optB88-vdW": [-2.3, 0.4, 2.3], "RPBE": [-2.2, 0.5, 2.4], "range": [1.0, 0.8, 0.7], "range_without_RPBE": [0.9, 0.7, 0.6]}}}, "in_rev-vdW-DF2": {"apart": {"NH2NH*": "N to 2 Ru; N to 1 Ru", "H*": "H to 3 Ru", "NHNH*": "N to 2 Ru (×2)"}, "along_the_path": {"before": {"eV_against_the_top_on_the_structures_mesh": -0.5, "parting_N3–H4_Å": 1.03, "bonded": "N to 2 Ru; N to 1 Ru"}, "top": {"eV_against_the_top_on_the_structures_mesh": 0.0, "parting_N3–H4_Å": 1.37, "bonded": "N to 2 Ru (×2); H to 1 Ru"}, "after": {"eV_against_the_top_on_the_structures_mesh": -1.39, "parting_N3–H4_Å": 2.76, "bonded": "N to 2 Ru (×2); H to 3 Ru"}}, "at_the_top": {"bonds_to_the_slab_Å": {"N1–Ru(s)": [2.09, 2.1], "N3–Ru(s)": [2.15, 2.25], "H4–Ru(s)": [1.74]}, "own_bonds_Å": {"N1–H2": 1.03, "N1–N3": 1.44, "N3–H5": 1.03}, "bader_charge_e": -0.46, "bader_charges_e": {"N1": -0.69, "H2": 0.38, "N3": -0.65, "H4": 0.11, "H5": 0.39}, "work_function_eV": {"clean": 5.2, "with_it": 4.27}, "d_band_centre_of_the_bonded_atoms_when_clean_eV": -1.38, "largest_move_of_a_slab_atom_Å": 0.1, "wavenumbers_cm-1": "1138i 261 286 392 410 495 625 720 830 908 1183 1315 1654 3289 3340", "structure_Å": "N1 0.00 0.00 1.40; H2 0.13 0.43 2.32; N3 -0.03 -1.44 1.48; H4 1.27 -1.87 1.45; H5 -0.24 -1.77 2.43; Ru(s) 1.16 0.60 -0.24; Ru(s) -1.51 0.63 0.09; Ru(s) 1.20 -2.12 -0.27; Ru(s) -1.50 -2.13 0.08"}}, "run_times": ["a search for a fragment's poses with the learned potential PET-MAD (61 atoms): 67 s on 16 vCPUs (AMD EPYC).", "a search for a step's saddles with the learned potential PET-MAD (61 atoms): 392 s on 16 vCPUs (Intel Xeon).", "rev-vdW-DF2 search for a saddle and its ends in our DFT code, with the learned potential PET-MAD choosing the steps (61 atoms): 1,293 s on 16 vCPUs (Intel Xeon).", "rev-vdW-DF2 relaxation of a slab in our DFT code (56 atoms): 27 s on 16 vCPUs (AMD EPYC).", "rev-vdW-DF2 single point on a slab in our DFT code, with a search for lower electronic states, 3 runs (56 to 61 atoms): 19 to 271 s each on 16 vCPUs (AMD EPYC).", "r²SCAN+rVV10 single point on a slab in our DFT code, with a search for lower electronic states, 2 runs (56 to 61 atoms): 134 to 349 s each on 16 vCPUs (AMD EPYC, Intel Xeon).", "optB88-vdW single point on a slab in our DFT code, with a search for lower electronic states, 2 runs (56 to 61 atoms): 45 to 68 s each on 16 vCPUs (AMD EPYC, Intel Xeon).", "RPBE single point on a slab in our DFT code, with a search for lower electronic states, 2 runs (56 to 61 atoms): 65 to 95 s each on 16 vCPUs (Intel Xeon).", "searches for saddles and their ends with a learned potential, and not DFT (61 atoms): 16 s on one shared H100.", "rev-vdW-DF2 force constants of an adsorbate by finite differences in our DFT code (61 atoms): 755 s on 16 vCPUs (Intel Xeon)."]}